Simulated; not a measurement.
{"formula": "CsCr3S3", "space_group": "P6_3/m", "property": "magnetic ordering temperature, exchange couplings and magnons", "method": {"name": "r²SCAN linear response, with a classical Monte Carlo", "program": "The DFT code and UppASD 6.0.2"}, "notes": ["The spins are turned slightly, with all the electrons free to relax, and the energy is mapped on E = −Σ J e·e over pairs of unit vectors, so a positive J favours parallel spins.", "The magnons are from linear spin-wave theory without anisotropy.", "The Curie–Weiss temperature is much rougher than an ordering temperature, and can have the wrong sign where couplings compete.", "A coupling's neighbours are the number of such pairs that an atom of its first site has, on average.", "With the same couplings, quantum spins S would have mean-field and Curie–Weiss temperatures (S + 1)/S times as large as these classical ones.", "The remaining notes are on the crystal's structure and ground state.", "r²SCAN can choose the wrong magnetic order, or give one to a crystal that really has none."], "caution": "Some of these results are doubtful; see the notes after them.", "values": {"neel_temperature_K": null, "mean_field_temperature_K": 767, "curie_weiss_temperature_K": -1300, "model_keeps_the_order": true, "magnon_bandwidth_meV": 192, "fastest_magnon_speed_km_per_s": 63, "slowest_magnon_speed_km_per_s": 7.6, "mean_spins_with_what_they_induce_μB": {"Cr": 3.44}, "chief_couplings": [{"pair": "Cr–Cr", "distance_Å": 2.79, "neighbours": 4, "spins": "opposed", "J_meV": -66.9}, {"pair": "Cr–Cr", "distance_Å": 2.99, "neighbours": 2, "spins": "parallel", "J_meV": -50.7}, {"pair": "Cr–Cr", "distance_Å": 4.09, "neighbours": 2, "spins": "opposed", "J_meV": -0.6}, {"pair": "Cr–Cr", "distance_Å": 4.39, "neighbours": 2, "spins": "parallel", "J_meV": 9.0}, {"pair": "Cr–Cr", "distance_Å": 5.31, "neighbours": 4, "spins": "parallel", "J_meV": 3.2}, {"pair": "Cr–Cr", "distance_Å": 6.32, "neighbours": 2, "spins": "opposed", "J_meV": -0.5}]}, "structure": {"cell": {"a": 9.324, "c": 4.392}, "sites": [["Cs", "2c", "1/3", "2/3", 0.25], ["Cr", "6h", 0.0285, 0.1976, 0.25], ["S", "6h", 0.3164, 0.2692, 0.25]], "relaxed_in": "r²SCAN", "starting_structure": "a guess, made by putting other elements into another crystal's structure, and relaxing or resizing it with learned potentials"}, "ground_state": {"method": "r²SCAN", "program": "dft", "energy_above_hull_meV_per_atom": 0, "magnetic_order": "antiferromagnetic"}, "notes_on_the_results": {"notes": ["In this calculation it is an insulator.", "All of one atom's couplings add up to: Cr +198 meV. In such a sum each counts as positive where it favours this order. The model fades them out between 7 and 14 Å, and each sum is of the faded ones, though the chief couplings are given whole. In the model, parallel spins lie 268 meV per spin above this order, with the structure held.", "In the model this order is stable against every small turn, so no spiral, canting or other order lies lower.", "In a classical Monte Carlo (UppASD) it orders at 195 K, against 767 K in mean field. Its couplings of over a twentieth of the strongest join the spins only into chains. The Monte Carlo's figure then rests on what little holds the order together, and on the shape of the sample that was simulated, so it isn't given as a value. Whether and where the real crystal orders would also depend on quantum fluctuations and on the anisotropy, which is left out.", "The response is on a k-mesh of 112 points, with a smearing of 0.05 eV.", "For Cr, Mn, Fe and Ni, r²SCAN's couplings are usually too strong (judging by Alaei et al., arXiv:2504.15764). Classical spins order too low, which partly hides that in the temperature.", "The remaining notes are on the crystal's structure and ground state.", "Without a U, the gap in r²SCAN of a compound with moments on an open d shell can be several times too narrow."]}, "run_times": {"this_property": ["r²SCAN single point (14 atoms, 54 k-points, spin-polarised, light settings): 19 s on 4 vCPUs (Intel Xeon).", "r²SCAN single point with exchange couplings (14 atoms, 112 k-points, spin-polarised): 8.0 min on 16 vCPUs (Intel Xeon).", "UppASD, classical Heisenberg Monte Carlo temperature scan with the model's ground state and spin waves (6 spins and 642 couplings per cell, supercells of some thousands of spins): 2.6 min on 2 vCPUs (AMD EPYC).", "Together these used 2.2 vCPU-hours."]}}